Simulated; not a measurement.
{"formula": "Pb5As3O9Cl", "space_group": "P6_3/m", "property": "core-level binding energy in X-ray photoemission", "of": {"line": "Cl 2p3/2"}, "method": {"name": "HSE06 without the valence electrons' spin–orbit coupling, with a core electron taken out of one atom in a supercell of 72 atoms, and the valence electrons relaxed (ΔSCF)", "program": "dft", "known_error": "In our tests without moments, this calculation in HSE06 missed 25 measured lines of B to Ti by 0.45 eV on average, mostly on the low side."}, "notes": ["The hole leaves the supercell charged. The DFT code adds 0.37 eV for its periodic images, with the electrons' permittivity of 4.8 that it gives in r²SCAN.", "Counted from the valence band's top, an energy tells as much of that top as of the atom's charge, and a spectrum that is counted from the Fermi level would lie higher.", "The energies are the calculation's own, with no measured line to set their scale. In the supercell, the DFT code's search for a lower state of the electrons was off. Satellites, vibrations and surfaces are left out.", "The remaining notes are on the crystal's structure and ground state.", "The gap in r²SCAN is typically 20 to 30% too narrow, by our tests.", "With spin–orbit coupling a gap in r²SCAN is usually too narrow, so it needn't be nearer the real one than the gap without."], "caution": "The crystal's structure or ground state is in some doubt; see the notes after the results.", "values": {"binding_energy_from_the_valence_band_top_eV": 195.95, "counted_from": "the valence band's top"}, "structure": {"cell": {"a": 10.394, "c": 7.064}, "sites": [["Pb", "4f", "1/3", "2/3", 0.0105], ["Pb", "6h", 0.0387, 0.2666, 0.25], ["As", "6h", 0.0156, 0.6007, 0.25], ["O", "6h", 0.1493, 0.5365, 0.25], ["O", "12i", 0.0954, 0.7243, 0.0603], ["Cl", "2b", 0, 0, 0]], "relaxed_in": "r²SCAN", "starting_structure": "a measured one from the Crystallography Open Database"}, "ground_state": {"method": "r²SCAN", "program": "dft", "energy_above_hull_meV_per_atom": 0, "magnetic_order": "none"}, "notes_on_the_results": {"notes": ["The same calculation in plain r²SCAN gives 198.65 eV. Part of that difference is the core's own, and alike in all of the element's crystals.", "The remaining notes are on the crystal's structure and ground state.", "The ground state's band edges weren't searched for again with spin–orbit coupling, so its gap with that may be too wide."]}, "run_times": {"this_property": ["HSE06 single point (36 atoms, 16 k-points): 61 s on 16 vCPUs (AMD EPYC).", "r²SCAN DFPT permittivity and Born charges with their ground state (36 atoms, 36 k-points, further k-points of its own for the field's response): 50 s on 16 vCPUs (AMD EPYC).", "pydefect, image-charge correction: 2 s on 4 vCPUs (AMD EPYC).", "HSE06 ΔSCF core-level binding energy from a ground state and a spin-polarised core-hole run (72 atoms, 2×2×2 k-mesh): 23 min on 32 vCPUs (Intel Xeon).", "r²SCAN single point (36 atoms, 16 k-points): 22 s on 4 vCPUs (AMD EPYC).", "r²SCAN ΔSCF core-level binding energy from a ground state and a spin-polarised core-hole run (72 atoms, 2×2×2 k-mesh): 88 s on 16 vCPUs (AMD EPYC).", "Together these used 13 vCPU-hours."]}}